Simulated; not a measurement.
{"material": "amorphous Al₅₄Hf₄₆ oxynitride with 5% N", "nominal_atomic_percent": {"Al": 20.09, "Hf": 17.11, "N": 3.14, "O": 59.66}, "how_its_cells_were_made": "The learned potential PET-MAD-S 1.6 cooled 6 melts of about 99 atoms (starting temperature 4000 to 4500 K) at 88 to 99 K/ps, with its pressure corrected to DFT's, to 45% of their starting temperature, and then to 300 K in a few ps. VASP, in r²SCAN+rVV10 without spin, then relaxed each glass's atoms and volume at 0 K. Springs kept the hot anions from pairing. So fast a quench leaves more disorder than a real glass has, and the composition may really crystallise or unmix.", "cell": "Number 6 of 6. One cell's values scatter about the glass's.", "atoms_in_the_cell": {"Al": 19, "Hf": 17, "N": 3, "O": 58}, "structure": {"method": "A learned potential's quench, last relaxed in r²SCAN+rVV10 by our DFT code.", "cubic_cell_side_angstrom": 10.461, "positions_angstrom": {"Al": [[2.75, 1.1, 0.4], [1.05, 8.12, 4.95], [8.32, 2.5, 2.47], [5.91, 8.11, 9.32], [6.81, 0.66, 0.39], [2.72, 7.55, 9.41], [7.66, 2.46, 5.98], [9.92, 0.61, 0.22], [2.69, 1.96, 6.84], [1.09, 9.69, 7.43], [3.77, 6.32, 5.07], [9.32, 7.64, 8.17], [4.99, 2.17, 8.92], [3.3, 4.28, 9.86], [0.23, 2.36, 7.69], [3.77, 4.06, 2.49], [6.11, 1.54, 3.46], [8.54, 8.95, 4.2], [4.27, 9.37, 0.69]], "Hf": [[8.1, 0.08, 8.26], [0.56, 3.16, 1.43], [5.65, 8.34, 3.41], [8.51, 8.28, 0.89], [0.3, 1.14, 4.58], [6.47, 7.63, 6.6], [1.9, 5.47, 7.08], [3.37, 1.21, 3.39], [8.4, 3.29, 9.5], [10.06, 5.89, 3.73], [1.64, 8.92, 1.83], [5.42, 0.14, 6.25], [6.41, 4.56, 4.09], [9.29, 5.04, 6.65], [5.74, 4.75, 7.31], [6.32, 5.43, 0.97], [0.3, 5.96, 0.5]], "N": [[7.23, 0.82, 6.62], [6.74, 1.72, 9.38], [5.08, 0.24, 4.19]], "O": [[2.19, 6.95, 5.62], [4.09, 0.7, 1.52], [4.04, 5.22, 3.74], [4.31, 1.46, 7.36], [1.76, 7.36, 0.47], [9.54, 7.25, 9.88], [0.73, 5.02, 2.38], [9.42, 6.8, 1.94], [7.71, 3.76, 7.31], [4.02, 8.6, 2.27], [9.58, 4.34, 0.37], [9.6, 1.4, 8.89], [6.84, 7.28, 0.29], [1.69, 0.16, 3.07], [0.44, 5.03, 5.43], [3.49, 2.3, 9.89], [3.85, 5.22, 6.46], [8.33, 10.2, 10.42], [5.34, 9.11, 7.53], [0.15, 6.41, 7.63], [7.02, 1.24, 2.02], [2.61, 9.81, 0.16], [1.03, 1.45, 0.42], [1.83, 3.4, 7.36], [7.61, 8.78, 2.67], [9.09, 2.09, 0.87], [4.73, 7.8, 5.07], [4.96, 2.88, 3.18], [4.65, 3.9, 8.67], [1.09, 9.71, 5.64], [2.39, 1.74, 5.13], [1.68, 4.32, 0.13], [9.32, 0.0, 4.12], [5.84, 9.71, 0.02], [7.03, 4.65, 9.76], [4.3, 7.91, 10.04], [6.22, 5.89, 5.61], [6.2, 6.39, 2.87], [5.95, 3.36, 5.72], [7.33, 4.08, 2.15], [10.32, 9.52, 1.14], [8.27, 6.71, 7.02], [8.45, 4.98, 4.6], [4.39, 4.69, 0.9], [9.84, 9.34, 7.82], [2.49, 2.84, 2.33], [9.96, 3.89, 8.25], [10.06, 2.51, 3.17], [1.43, 0.97, 7.64], [9.72, 7.71, 4.75], [5.75, 6.59, 8.2], [9.75, 2.19, 6.11], [1.27, 7.65, 3.28], [2.75, 5.82, 8.91], [2.06, 8.49, 8.14], [7.06, 8.87, 5.12], [7.55, 8.56, 8.45], [7.53, 2.44, 4.14]]}}, "density": {"method": "The volume that VASP's r²SCAN+rVV10 gave after the learned potential's quench.", "known_error": "It was 4% from the measured density (root mean square) in 45 oxide glasses and dense films.", "g_per_cm3": 6.55}, "thermal_conductivity": {"method": "Calculated by the harmonic theory of Allen and Feldman, in r²SCAN+rVV10 without spin, by our plane-wave PAW DFT code. That relaxed the cell's atoms again at its volume, to 0.003 eV/Å, and found its force constants by perturbation theory, at 500 eV and Γ. They were interpolated to 4×4×4 wavevectors, with the long-ranged forces of the Born charges. A mode's diffusivity sums its couplings to the others by the heat flux, and we gave that sum's delta function a Gaussian's standard deviation of 1.3 meV, which is four spacings of the lower half of the modes. The modes have Bose–Einstein statistics, and the structure is frozen at every temperature. Anharmonicity, the long free paths of sound waves, any electrons' heat and a film's interfaces are left out.", "known_error": "It usually reads low, and it failed its check on films. For about 55 bulk oxide glasses at room temperature, it gave a median 0.8 of the measured value, and 0.65 to 1.1 for eight in ten. About a quarter of those were measured as diffusivities, which we multiplied by our own heat capacities. For 19 oxide and nitride films the median was 0.8 too, but that range was 0.5 to 1.6, and it predicted the changes between one laboratory's films no better than assuming none. In–Zn and In–Ga–Zn oxides read 0.45 to 0.75, and no oxide of Hf or Zr could be checked. Other temperatures are nearly unchecked, and the cold values can be much lower still, as Si₃N₄'s was at 100 K.", "at_300_k_w_per_m_k": 0.865, "along_x_y_and_z_at_300_k_w_per_m_k": [0.895, 0.872, 0.829], "by_temperature_w_per_m_k": {"100 K": 0.354, "150 K": 0.529, "200 K": 0.673, "250 K": 0.783, "300 K": 0.865, "400 K": 0.972, "500 K": 1.03, "600 K": 1.07}}, "dielectric_response": {"method": "Perturbation theory in r²SCAN+rVV10 by our DFT code, on a shifted 2×2×2 mesh, with the ions' part from the harmonic modes at Γ. One soft mode can dominate that part in a cell.", "known_error": "These weren't themselves checked against measurements. In 356 oxide cells both constants were a median 2% above those of a method in VASP, whose static constant erred by about 25% against measured oxides. That one was 1.6 to 1.8 times too high for five of nine films with much La or Zr, and only 0.4 to 0.6 of the four highest measured constants, those of Nb₂O₅, SrTa₂O₆, LaLuO₃ and a bismuth borate.", "electronic_dielectric_constant": 3.69, "static_dielectric_constant": 14.7, "mean_born_charges_e": {"Al": 2.9, "Hf": 4.76, "N": -2.59, "O": -2.21}}, "run_times": ["r²SCAN+rVV10 relaxation, perturbation theory with a field and Allen–Feldman sums in our DFT code (97 atoms): 596 s on 16 vCPUs (AMD EPYC)."]}